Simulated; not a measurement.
{"formula": "Rb2UI2Br4", "space_group": "C2/m", "property": "effective masses", "method": {"name": "r²SCAN+U without spin–orbit coupling or phonons, as the bare bands' conductivity masses, averaged over each edge's carriers at 300 K", "program": "The DFT code and BoltzTraP2 26.3.1"}, "notes": ["A carrier's mass is the harmonic mean over directions.", "The distance to the next band is the least at one k-point, among the states within 0.1 eV of the edge.", "The masses are averaged over magnetic domains.", "A density-of-states mass is that of one band with both spins which would hold as many carriers.", "The moments are held in their order, which a real crystal may have lost at 300 K. Another order, even of nearly the same energy, can halve or double a heavy mass.", "These masses can depend strongly on the U, and with the same U two codes differed by a quarter in one of our tests. Real carriers in such a crystal may hop as small polarons, which are left out.", "In reality an actinide's 5f bands are much changed by spin–orbit coupling and by correlation, which are left out, so the figures for any edge that is made of them are only a rough guide.", "Coordinates of k are in the reciprocal axes of the conventional cell.", "The remaining notes are on the crystal's structure and ground state.", "The ground state's moments on uranium are the spins alone, without the orbital moments that spin–orbit coupling brings. The real moments on uranium, and their order, may be quite different, or they may vanish.", "In our tests on UO₂, CeO₂ and CeF₃, the gap in r²SCAN+U was about 1 to 3 eV too narrow (against the measured gaps in Chen and Kaltsoyannis, J. Phys. Chem. C 126, 11426, 2022; Lukens et al., Chemical Science, 2023; and Itoh et al., Journal of Luminescence, 2009).", "r²SCAN+U can choose the wrong magnetic order, or give one to a crystal that really has none."], "caution": "Some of these results are doubtful; see the notes after them.", "values": {"electron_mass_mₑ": 7.7, "electron_masses_by_direction_mₑ": {"at 3° from [10−1]": 4.7, "along b": 11, "at 22° from the normal to the ab plane": 13}, "electron_density_of_states_mass_mₑ": 3.7, "effective_density_of_conduction_states_at_300_K_per_cm3": 1.8e+20, "conduction_bottom_at": "zone-boundary point k = (1, 0, −0.5)", "distance_to_the_next_conduction_band_of_its_spin_eV": 0.05, "distance_to_the_conduction_bottom_of_the_other_spin_eV": 1.06, "hole_mass_mₑ": 7.1, "hole_masses_by_direction_mₑ": {"at 18° from the normal to the bc plane": 5.3, "along b": 7.8, "at 18° from c": 9.2}, "hole_density_of_states_mass_mₑ": 5.6, "effective_density_of_valence_states_at_300_K_per_cm3": 3.4e+20, "valence_top_at": "zone-boundary point k = (0.5, 0.5, 0)", "distance_to_the_next_valence_band_of_its_spin_eV": 0.0, "distance_to_the_valence_top_of_the_other_spin_eV": 0.55}, "structure": {"cell": {"a": 14.244, "b": 7.847, "c": 8.024, "beta": 123.81}, "sites": [["Rb", "4i", 0.2487, 0, 0.786], ["U", "2a", 0, 0, 0], ["I", "4i", 0.2527, 0, 0.3258], ["Br", "8j", 0.0374, 0.2482, 0.797]], "relaxed_in": "r²SCAN+U (U = 1 eV on uranium)", "starting_structure": "a calculated one from the Alexandria database"}, "ground_state": {"method": "r²SCAN+U", "program": "dft", "energy_above_hull_meV_per_atom": 6, "magnetic_order": "ferromagnetic", "kind_of_order_is_decided_in_this_method": false}, "notes_on_the_results": {"notes": ["HSE06 puts the conduction bottom at zone-boundary point k = (0.5, 0.5, 0), so the electrons' masses may differ from these.", "HSE06 puts the valence top at Γ, so the holes' masses may differ from these.", "The gap of these bands, 1.61 eV, is well under HSE06's, 2.89, so their edges may be other states than the real ones, or have other shapes.", "The remaining notes are on the crystal's structure and ground state.", "The magnetic order is undecided, since the lowest states are too close to rank with confidence. The spins lie 7.8 Å or more apart and hardly couple, so they would be paramagnetic at all but the lowest temperatures.", "An order of the f orbitals strains the crystal by up to 0.8% and shifts atoms by up to 0.07 Å, which is averaged out in the structure that is given."], "on_the_method": {"known_error": "We have no test on magnets or on bands as narrow as its electrons' and holes', whose masses depend strongly on the functional and the U, and whose real carriers often hop as small polarons."}}, "run_times": {"this_property": ["r²SCAN+U single point with band energies, 5 runs (9 atoms, 120 k-points, spin-polarised): from 74 s (bands at 61 k-points) to 87 s (bands at 76 k-points) on 16 vCPUs (Intel Xeon), summing to 6.5 min.", "BoltzTraP2, band interpolation and Boltzmann transport (9 atoms, 5 bands, 393 irreducible k-points): 6 s on 4 vCPUs (Intel Xeon).", "Together these used 1.7 vCPU-hours."]}}